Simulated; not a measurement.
{"formula": "Ir5Ga6", "space_group": "Immm", "property": "electric field gradients and quadrupole couplings", "method": {"name": "r²SCAN", "program": "dft", "known_error": "In our tests on 74 crystals, 83 quadrupole couplings of various elements lay typically 10% from the measured ones, and within 25% four times in five, though small ones can be far off."}, "notes": ["Spin–orbit coupling is left out, which can move the gradients at and beside Ir. In our tests it moved some heavy elements' by next to nothing, and Bi's in Bi₂Se₃ by over half."], "caution": "Some of these results are doubtful; see the notes after them.", "structure": {"cell": {"a": 4.267, "b": 5.867, "c": 12.824}, "sites": [["Ir", "2a", 0, 0, 0], ["Ir", "4i", 0, 0, 0.3269], ["Ir", "4j", 0.5, 0, 0.1606], ["Ga", "4h", 0, 0.2279, 0.5], ["Ga", "8l", 0, 0.2618, 0.1604]], "relaxed_in": "r²SCAN", "starting_structure": "a calculated one from the Alexandria database"}, "values": {"sites": null}, "ground_state": {"method": "r²SCAN", "program": "dft", "energy_above_hull_meV_per_atom": 17, "magnetic_order": "none"}, "notes_on_the_results": {"notes": ["The gradients are for atoms at rest. Vzz is the tensor's principal value of largest size, in 10²¹ V/m², and η its asymmetry. C_Q is the size of eQVzz/h, for ¹⁹¹Ir, which has spin 3/2 and Q = +816 mb (Stone, IAEA, INDC(NDS)-0833, 2021). A site's number counts its element's sites in the structure's order. None is given as a value, since a gradient at Ir didn't settle.", "At Ir1, Vzz = +9.55 along b and η = 0.26, so ¹⁹¹Ir has C_Q = 188 MHz and its NQR line at 95.3 MHz.", "The gradient at Ir2 didn't settle, since its Vzz of about −1.92 changes by 0.49 on a coarser mesh of k-points.", "At Ir3, Vzz = +2.07 along c and η = 0.44, so ¹⁹¹Ir has C_Q = 40.9 MHz and its NQR line at 21.1 MHz. A coarser mesh of k-points changes it by 10%.", "By Löwdin's projections, Ir1's d orbitals hold 8.19 electrons, and dxy + dx²−y² − (dxz + dyz)/2 − dz² is −0.10, with z along the axis of Vzz; Ir3's d orbitals hold 8.12 electrons, and dxy + dx²−y² − (dxz + dyz)/2 − dz² is −0.02, with z along the axis of Vzz. These counts move charge from anions to cations, so they compare only between sites with like neighbours, and to about 0.03 electron. A positive imbalance makes Vzz more positive, but uneven p orbitals, which aren't counted, often outweigh it.", "Vzz at other sites: Ga1 +7.14, Ga2 +5.46.", "At another element's site that isn't called unsure, a coarser mesh of k-points may change the gradient by up to a quarter, or by 0.04 × 10²¹ V/m² where it is small."]}, "run_times": {"this_property": ["r²SCAN single point with electric field gradients (11 atoms, 1,125 k-points, 800 eV cutoff): 59 s on 16 vCPUs (AMD EPYC).", "r²SCAN single point with electric field gradients (11 atoms, 540 k-points, 800 eV cutoff): 83 s on 4 vCPUs (AMD EPYC).", "r²SCAN single point (11 atoms, 540 k-points): 35 s on 4 vCPUs (AMD EPYC).", "Together these used 24 vCPU-minutes."]}}